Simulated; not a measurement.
{"formula": "Sc2FeAlC", "space_group": "P4/mmm", "property": "magnetic moments under pressure", "method": {"name": "r²SCAN, from cells of slightly less and more volume with the shape and atoms relaxed, at 0 K", "program": "dft", "known_error": "In our tests of r²SCAN on three strongly magnetic metals, the net moment's fall with pressure was within 12% of the measured one in two of them, but three times too small in YFe₂, and in 29 crystals whose d ln m/d ln V was 1 or more, another meta-GGA found no magnetic order in half, and typically differed by a factor of two in the rest."}, "notes": ["The remaining notes are on the crystal's structure and ground state.", "r²SCAN puts the magnetic metals Cr, Fe and Co too low in energy beside many of their compounds, so one that has been made can seem unstable, most of all where that element is among its competing phases.", "r²SCAN can give a metal moments that are too large, or that the real one lacks, and can choose the wrong order."], "structure": {"cell": {"a": 4.56, "c": 3.735}, "sites": [["Sc", "2e", 0, 0.5, 0.5], ["Fe", "1a", 0, 0, 0], ["Al", "1c", 0.5, 0.5, 0], ["C", "1b", 0, 0, 0.5]], "relaxed_in": "r²SCAN", "starting_structure": "a calculated one from the Alexandria database"}, "values": {"log_moment_slope_with_log_volume": 1.28, "hydrostatic_bulk_modulus_GPa": 112}, "ground_state": {"method": "r²SCAN", "program": "dft", "energy_above_hull_meV_per_atom": 92, "magnetic_order": "antiferromagnetic"}, "notes_on_the_results": {"notes": ["With 2% less and more volume (steps of 0.02 in ln V), and the shape and atoms relaxed, in the same magnetic order, the pressure changes by +2.33 and −2.15 GPa, which is a bulk modulus of 112 GPa. Each 1% of volume changes a by 0.36% and c by 0.28%.", "The integral of the spin density's size, which is 0.53 μB per atom, changes by −2.61% when squeezed and by +2.51% when stretched, so d ln m/d ln V is 1.28."]}, "run_times": {"this_property": ["r²SCAN relaxation in a fixed cell, 5 runs (10 atoms, 576 k-points, spin-polarised, 1 step): 7 to 16 s each on 16 vCPUs, summing to 47 s."]}}